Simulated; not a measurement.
{"formula": "ScMn3P2", "space_group": "C2/m", "property": "magnetic ground state among collinear orders", "method": {"name": "r²SCAN", "program": "dft", "known_error": "On metals of V to Ni other than oxides and halides in our tests, it told rightly whether a magnet has a net moment or is an antiferromagnet in 82 of 96, made strong magnets' net moments 14% too large on average, and gave moments to 13 of 22 that have no magnetic order. Its competing phases and elements may have used any of our builds. Put on one zero, their energies agreed within 0.13 meV per atom in nine of ten, but about one magnetic run in fifty ended in another state."}, "notes": ["The moments are spins alone, and a site's is that within a sphere whose radius is about 0.4 of its atom's shortest bond.", "A label such as Sc2 counts that element's sites, in the structure's order.", "Plain r²SCAN's moments in the antiferromagnetic metals that we tested were about right where the measured ones are large, but 1 to 2 μB too high where those are about 2 μB or less. Plain r²SCAN also gives moments, small or large, to many metals that have no magnetic order."], "caution": "Some of these results are doubtful; see the notes after them.", "structure": {"cell": {"a": 15.442, "b": 3.542, "c": 9.365, "beta": 105.72}, "sites": [["Sc", "2a", 0, 0, 0], ["Sc", "4i", 0.1509, 0, 0.6986], ["Mn", "2d", 0, 0.5, 0.5], ["Mn", "4i", 0.0461, 0, 0.3454], ["Mn", "4i", 0.2157, 0, 0.4], ["Mn", "4i", 0.3232, 0, 0.0286], ["Mn", "4i", 0.3771, 0, 0.7856], ["P", "4i", 0.2057, 0, 0.1484], ["P", "4i", 0.3593, 0, 0.5266], ["P", "4i", 0.4596, 0, 0.2116]], "relaxed_in": "r²SCAN", "starting_structure": "a calculated one from the Alexandria database"}, "values": {"magnetic_order": "antiferromagnetic", "kind_of_order_is_decided_in_this_method": false, "net_moment_μB_per_formula_unit": 0.0, "site_moments_μB": {"Sc2": [0.07, -0.07], "Mn1": [2.16, -2.16], "Mn2": [2.42, -2.42], "Mn3": [1.89, -1.89], "Mn4": [2.88, -2.88], "Mn5": [2.7, -2.7], "P1": [0.04, -0.04], "P2": [0.08, -0.08], "P3": [0.04, -0.04]}, "list_of_orders": [{"order": "the ground state's order (spins opposed in none of the Mn2–Mn3 pairs at 2.48 Å, none of the Mn3–Mn5 pairs at 2.59 Å, none of the Mn4–Mn5 pairs at 2.64 Å and all of the Mn4–Mn4 pairs at 2.70 Å)", "energy_meV_per_magnetic_atom": -9.4}, {"order": "spins opposed in none of the Mn2–Mn3 pairs at 2.48 Å, none of the Mn3–Mn5 pairs at 2.59 Å, all of the Mn4–Mn5 pairs at 2.64 Å and none of the Mn4–Mn4 pairs at 2.70 Å", "energy_meV_per_magnetic_atom": -8.2}, {"order": "spins opposed in all of the Mn2–Mn3 pairs at 2.48 Å, none of the Mn3–Mn5 pairs at 2.59 Å, none of the Mn4–Mn5 pairs at 2.64 Å and none of the Mn4–Mn4 pairs at 2.70 Å", "energy_meV_per_magnetic_atom": 0.0}, {"order": "parallel spins", "energy_meV_per_magnetic_atom": 0}]}, "ground_state": {"method": "r²SCAN", "program": "dft", "energy_above_hull_meV_per_atom": 83}, "notes_on_the_results": {"notes": ["By their coarse meshes of k-points, the list's energies can be several meV off.", "The magnetic order is undecided, since the lowest states are too close to rank with confidence. One of them has a net moment of 3.2 μB per formula unit, and the values are for another. Spins are parallel out to 2.63 Å, and opposed in all of the Mn4–Mn4 pairs at 2.81 Å and in none of the Mn1–Mn1 pairs at 3.54 Å.", "This is the lowest state found from 71 collinear starts. The list's distances and energies, per Mn, are from rougher runs with fewer k-points, on the structure relaxed from parallel spins. With the two compared states relaxed and with the full k-points, this state lies 18.9 meV per Mn below parallel spins. The list leaves out further states, from +8.6 up.", "By our own fit to the orders' energies, the couplings compete. So a non-collinear order, which this search leaves out, is likely to be lower."]}}